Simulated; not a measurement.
{"formula": "Cs2Pt(CN)4Cl2", "space_group": "C2/c", "property": "relaxed structure and formation energy", "method": {"name": "r²SCAN", "program": "dft", "known_error": "On compounds other than oxides and halides in our tests, it missed measured formation enthalpies by 0.06 eV per atom and volumes by 1.6% on average. Its competing phases and elements may have used any of our builds. Put on one zero, their energies agreed within 0.13 meV per atom in nine of ten, but about one magnetic run in fifty ended in another state."}, "notes": ["The values with spin–orbit coupling rest on a further run, with no atom moved. All the others leave it out.", "The hull is built from a list of measured and predicted phases of these elements, in the same method. Most of those were relaxed by a learned potential and then loosely by DFT, which in a few left the potential's cell as it was.", "In our tests the cohesive energies of 22 transition metals missed by 0.4 eV per atom on average, and a compound carries its elements' errors in proportion.", "A label such as C1 counts that element's sites, in the structure's order.", "The formation energy is relative to bcc Cs, fcc Pt, graphite, N₂ molecules and Cl₂ molecules.", "Our list of phases has no other structure of this formula, so none was compared.", "In our tests on compounds of Rh, Ir, Pd, Pt or Au with oxygen or a halogen, the gap in r²SCAN was typically 30 to 50% narrower than HSE06's, which may itself be too wide."], "structure": {"cell": {"a": 18.145, "b": 7.351, "c": 12.287, "beta": 132.38}, "sites": [["Cs", "8f", 0.176, 0.4966, 0.04], ["Pt", "4a", 0, 0, 0], ["C", "8f", 0.0627, 0.1794, 0.6645], ["C", "8f", 0.1208, 0.0233, 0.5251], ["N", "8f", 0.1011, 0.2851, 0.7586], ["N", "8f", 0.1918, 0.0437, 0.5437], ["Cl", "8f", 0.0758, 0.244, 0.1688]], "relaxed_in": "r²SCAN", "before_relaxation": {"source": "a calculated one from the Open Quantum Materials Database", "space_group": "C2/c", "cell": {"a": 17.798, "b": 7.422, "c": 12.112, "beta": 131.6}, "sites": [["Cs", "8f", 0.1708, 0.4961, 0.0386], ["Pt", "4a", 0, 0, 0], ["C", "8f", 0.0619, 0.1786, 0.6653], ["C", "8f", 0.1234, 0.0142, 0.5249], ["N", "8f", 0.0983, 0.2837, 0.7608], ["N", "8f", 0.1959, 0.0266, 0.5414], ["Cl", "8f", 0.0732, 0.2404, 0.1719]]}}, "values": {"formation_energy_eV_per_atom": -0.352, "energy_above_hull_meV_per_atom": 345, "cohesive_energy_eV_per_atom": 4.91, "band_gap_eV": 3.04, "gap_is_direct": false, "least_direct_gap_eV": 3.07, "density_g_per_cm3": 3.49, "volume_Å3_per_atom": 23.29, "magnetic_order": "none", "formation_energy_with_spin_orbit_eV_per_atom": -0.355, "band_gap_with_spin_orbit_eV": 2.99, "least_direct_gap_with_spin_orbit_eV": 3.03, "dimensions_of_bonding": 3, "is_polar": false, "nearest_neighbours_Å": {"C–N": 1.16, "Pt–C": 2.0, "Pt–Cl": 2.36, "Cs–N": 3.14}, "neighbours": {"Cs": "8 N at 3.14 to 4.07 Å and 4 Cl at 3.62 to 4.07 Å [distorted CsN₈Cl₄ anticuboctahedron]", "Pt": "4 C at 2.00 Å and 2 Cl at 2.36 Å [PtC₄Cl₂ octahedron]", "C1 and C2": "1 N at 1.16 Å and 1 Pt at 2.00 Å (N–C–Pt 177°)", "N1": "1 C at 1.16 Å and 2 Cs at 3.14 and 3.64 Å", "N2": "1 C at 1.16 Å and 4 Cs (2 at 3.20 to 3.39 and 2 at 3.93 to 3.98 Å)", "Cl": "1 Pt at 2.36 Å and 4 Cs at 3.62 to 4.07 Å"}, "shortest_distances_of_other_pairs_Å": {"Cs–C": 3.64}, "lowest_mixture_of_other_formulas": [{"formula": "N2", "space_group": "Pa-3", "share_of_atoms": 0.308, "formation_energy_eV_per_atom": -0.016, "structure_is_from": "the Materials Project"}, {"formula": "CsCl", "space_group": "Pm-3m", "share_of_atoms": 0.308, "formation_energy_eV_per_atom": -2.248, "structure_is_from": "the Materials Project"}, {"formula": "C", "share_of_atoms": 0.308}, {"formula": "Pt", "share_of_atoms": 0.077}], "energy_above_that_mixture_meV_per_atom": 345}, "notes_on_the_results": {"notes": ["DFT reaches this structure both by itself and after a learned potential has taken the relaxation's first steps. No distortion of lower symmetry was looked for, except any that an order of spins or orbitals brings, so the crystal may be unstable against one.", "No moments survive from a start with parallel spins.", "The band gap is indirect, from the zone-boundary point k = (0.5, 0.5, 0) to Γ. The least direct gap lies at Γ. Here k is in the reciprocal axes of the conventional cell."]}, "run_times": {"relaxation_and_ground_state": ["The learned potential PET-MAD, first guess at the structure, which DFT may not use (26 atoms): 16 s on 4 vCPUs (AMD EPYC).", "r²SCAN single point, 3 runs (26 atoms): from 9 s (18 k-points, spin-polarised) to 15 s (60 k-points) on 16 vCPUs (AMD EPYC), summing to 35 s.", "r²SCAN single point (26 atoms, 16 k-points): 14 s on 4 vCPUs (AMD EPYC).", "r²SCAN relaxation, 2 runs (26 atoms): 13 s (16 k-points, 5 steps) and 20 s (18 k-points, 8 steps) on 16 vCPUs (AMD EPYC).", "r²SCAN single point with band energies, 2 runs (26 atoms, 18 k-points): 12 s (bands at 28 k-points) and 15 s (bands at 47 k-points) on 16 vCPUs (AMD EPYC).", "r²SCAN+SOC single point with band energies (26 atoms, 16 k-points, bands at 11 k-points): 21 s on 16 vCPUs (AMD EPYC).", "Together these used 33 vCPU-minutes."]}}